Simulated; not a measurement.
{"formula": "NaCeP2O7", "space_group": "Pnma", "property": "electric field gradients and quadrupole couplings", "method": {"name": "r²SCAN+U (U = 1 eV on Ce)", "program": "dft", "known_error": "In our tests on 74 crystals, none a known magnet or with a U, 83 quadrupole couplings lay typically 10% from the measured ones, but small ones can be far off, and in four salts with nearly degenerate d orbitals Fe's Mössbauer splittings were mostly 1.6 to 3 times too large."}, "notes": ["The gradients are for atoms at rest. Vzz is the tensor's principal value of largest size. A coupling is the size of eQVzz/h, for the isotope's tabulated quadrupole moment Q (Stone, IAEA, INDC(NDS)-0833, 2021). A site's number counts its element's sites in the structure's order.", "Spin–orbit coupling is left out, which can move the gradients at and beside Ce. In our tests it moved some heavy elements' by next to nothing, and Bi's in Bi₂Se₃ by over half.", "The gradients are those of the magnetic state, whose order, uneven filling of the orbitals or slight distortion can give a site a gradient or an asymmetry that the structure's symmetry forbids. Where it makes a site's atoms differ, the largest is given. An NQR line leaves out the hyperfine field of that order, which would split it.", "The remaining notes are on the crystal's structure and ground state.", "In our tests on UO₂, CeO₂ and CeF₃, the gap in r²SCAN+U was about 1 to 3 eV too narrow (against the measured gaps in Chen and Kaltsoyannis, J. Phys. Chem. C 126, 11426, 2022; Lukens et al., Chemical Science, 2023; and Itoh et al., Journal of Luminescence, 2009).", "r²SCAN+U can choose the wrong magnetic order, or give one to a crystal that really has none."], "caution": "The crystal's structure or ground state is in some doubt; see the notes after the results.", "structure": {"cell": {"a": 8.594, "b": 5.3, "c": 12.707}, "sites": [["Na", "4c", 0.1183, 0.25, 0.0781], ["Ce", "4c", 0.1845, 0.25, 0.7635], ["P", "4c", 0.0142, 0.25, 0.3184], ["P", "4c", 0.2649, 0.25, 0.4671], ["O", "4c", 0.0824, 0.25, 0.4357], ["O", "4c", 0.2655, 0.25, 0.5859], ["O", "4c", 0.3394, 0.25, 0.1767], ["O", "8d", 0.0704, 0.0077, 0.2652], ["O", "8d", 0.1608, 0.5136, 0.9217]], "relaxed_in": "r²SCAN+U (U = 1 eV on Ce)", "starting_structure": "a calculated one from the Materials Project"}, "values": {"sites": {"Na": {"Vzz_1e21_V_per_m2": -0.74, "asymmetry": 0.31, "Vzz_axis": "at 22° to its shortest bond (to O)", "isotope": "23Na", "quadrupole_coupling_size_MHz": 1.85, "highest_NQR_line_MHz": 0.939}, "Ce": {"Vzz_1e21_V_per_m2": null}, "P1": {"Vzz_1e21_V_per_m2": 4.79, "asymmetry": 0.27}, "P2": {"Vzz_1e21_V_per_m2": 5.63, "asymmetry": 0.09}, "O1": {"Vzz_1e21_V_per_m2": 12.4, "asymmetry": 0.63, "isotope": "17O", "quadrupole_coupling_size_MHz": 7.67, "highest_NQR_line_MHz": 2.16}, "O2": {"Vzz_1e21_V_per_m2": 8.5, "asymmetry": 0.15, "isotope": "17O", "quadrupole_coupling_size_MHz": 5.26, "highest_NQR_line_MHz": 1.57}, "O3": {"Vzz_1e21_V_per_m2": 6.83, "asymmetry": 0.1, "isotope": "17O", "quadrupole_coupling_size_MHz": 4.23, "highest_NQR_line_MHz": 1.27}, "O4": {"Vzz_1e21_V_per_m2": 7.8, "asymmetry": 0.17, "isotope": "17O", "quadrupole_coupling_size_MHz": 4.83, "highest_NQR_line_MHz": 1.44}, "O5": {"Vzz_1e21_V_per_m2": 8.05, "asymmetry": 0.29, "isotope": "17O", "quadrupole_coupling_size_MHz": 4.98, "highest_NQR_line_MHz": 1.47}}}, "ground_state": {"method": "r²SCAN+U", "program": "dft", "energy_above_hull_meV_per_atom": 1, "magnetic_order": "ferromagnetic", "kind_of_order_is_decided_in_this_method": false}, "notes_on_the_results": {"notes": ["In 10²¹ V/m², Vzz comes out as −10.6 (asymmetry 0.12) at Ce. That isn't given as a value, since the f shell may be partly filled, and this calculation can't be relied on for which of its orbitals are filled.", "The remaining notes are on the crystal's structure and ground state.", "The magnetic order is undecided, since the lowest states are too close to rank with confidence.", "The gap depends on the order: in r²SCAN+U and on the same k-points, another state, with opposed spins and no net moment, has a gap that is 0.07 eV wider.", "The electrons with a U may settle in several states, and this is the lowest that a search found in this cell."]}, "run_times": {"this_property": ["r²SCAN+U single point with electric field gradients (44 atoms, 60 k-points, spin-polarised): 77 s on 16 vCPUs (AMD EPYC)."]}}